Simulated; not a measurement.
{"formula": "Yb3SbI2Br", "space_group": "P4/mmm", "property": "band gap", "method": {"name": "HSE06, without phonons or spin–orbit coupling, but for the values that name the coupling", "program": "dft", "known_error": "In our tests on two compounds of divalent ytterbium, HSE06's gap without spin–orbit coupling was 0.3 and 0.85 eV narrower than the measured one."}, "notes": ["The change that spin–orbit coupling makes to the gap is from HSE06 made self-consistent with it.", "HSE06 puts ytterbium's filled 4f levels too high, so a gap that starts from them is too narrow, and far too narrow with the coupling.", "The remaining notes are on the crystal's structure and ground state.", "r²SCAN binds trivalent Yb too weakly, by about 0.6 eV for each Yb atom beyond its usual error, and divalent YbCl₂ by 0.4, in our tests against measurement."], "caution": "The crystal's structure or ground state is in some doubt; see the notes after the results.", "values": {"band_gap_eV": 1.21, "gap_type": "direct", "valence_top_at": "Γ", "conduction_bottom_at": "Γ", "least_direct_gap_eV": 1.21, "band_gap_with_spin_orbit_eV": 0.99, "least_direct_gap_with_spin_orbit_eV": 0.99}, "structure": {"cell": {"a": 6.116, "c": 6.239}, "sites": [["Yb", "1a", 0, 0, 0], ["Yb", "2e", 0, 0.5, 0.5], ["Sb", "1b", 0, 0, 0.5], ["I", "2f", 0, 0.5, 0], ["Br", "1d", 0.5, 0.5, 0.5]], "relaxed_in": "r²SCAN+rVV10", "starting_structure": "a calculated one from the Open Quantum Materials Database"}, "ground_state": {"method": "r²SCAN+rVV10", "program": "dft", "energy_above_hull_meV_per_atom": 29, "band_gap_eV": 0.0, "band_gap_with_spin_orbit_eV": 0.0, "magnetic_order": "none"}, "notes_on_the_results": {"notes": ["The structure was relaxed as a metal's, since r²SCAN+rVV10 leaves it no gap.", "The remaining notes are on the crystal's structure and ground state.", "r²SCAN puts ytterbium's filled 4f states too high, which often closes a gap. In that functional the crystal's electrons nearly fill whole bands, so the real one may well be a semiconductor.", "Spin–orbit coupling takes the ground state's density of states at the Fermi level from 0.11 to 5.37 per eV per atom. So large a change may come from a sharp peak, and is then unreliable."]}, "run_times": {"this_property": ["HSE06 single point with band energies, 2 runs (7 atoms): 2.2 min (54 k-points, bands at 5 k-points) and 4.2 min (5×5×5 k-mesh, bands at 6 k-points) on 16 vCPUs (Intel Xeon).", "HSE06+SOC single point with band energies, 2 runs (7 atoms, 54 k-points, bands at 2 k-points): 5.1 to 5.8 min each on 32 vCPUs (Intel Xeon).", "Together these used 7.5 vCPU-hours."]}}